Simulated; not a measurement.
{"formula": "NaLi2SbCl6", "space_group": "R3", "property": "band gap", "method": {"name": "HSE06, without phonons or spin–orbit coupling, but for the values that name the coupling", "program": "dft"}, "notes": ["HSE06's band edges were sought on its k-mesh, at points where the ground state's bands lie at or near their edges, and where its own levels pointed to a narrower gap. So a place that symmetry doesn't fix is usually taken from those bands, and is only rough.", "The change that spin–orbit coupling makes to the gap is from HSE06 made self-consistent with it.", "Coordinates of k are in the reciprocal axes of the conventional cell."], "structure": {"cell": {"a": 6.696, "c": 18.009}, "sites": [["Na", "3a", 0, 0, 0], ["Li", "3a", 0, 0, 0.1901], ["Li", "3a", 0, 0, 0.7173], ["Sb", "3a", 0, 0, 0.5125], ["Cl", "9b", 0.0383, 0.3445, 0.7736], ["Cl", "9b", 0.0545, 0.7051, 0.2689]], "relaxed_in": "r²SCAN", "starting_structure": "a calculated one from the Alexandria database"}, "values": {"band_gap_eV": 4.39, "gap_type": "indirect, but nearly direct", "valence_top_at": "near k = (0, 0.2, 1)", "conduction_bottom_at": "zone-boundary point k = (0, 0, 1.5)", "least_direct_gap_eV": 4.41, "least_direct_gap_at": "zone-boundary point k = (0, 0, 1.5)", "band_gap_with_spin_orbit_eV": 4.25, "least_direct_gap_with_spin_orbit_eV": 4.26}, "ground_state": {"method": "r²SCAN", "program": "dft", "energy_above_hull_meV_per_atom": 28, "band_gap_eV": 3.81, "band_gap_with_spin_orbit_eV": 3.66, "magnetic_order": "none"}, "notes_on_the_results": {"notes": ["At their nearest, the two edges' k-points lie 0.28 Å⁻¹ apart."], "on_the_method": {"known_error": "In our tests on ten ionic halides to which it gave 4 to 6 eV, HSE06 was 1.1 to 2.6 eV narrower than the measured band gap."}}, "run_times": {"this_property": ["HSE06 single point with band energies, 2 runs (10 atoms): 15 s (25 k-points, bands at 5 k-points) and 20 s (16 k-points, bands at 4 k-points) on 16 vCPUs.", "HSE06+SOC single point with band energies (10 atoms, 16 k-points, bands at 4 k-points): 2.7 min on 16 vCPUs (Intel Xeon).", "Together these used 53 vCPU-minutes."]}}